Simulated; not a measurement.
{"formula": "Bi4GeTe7", "space_group": "P-3m1", "property": "lattice thermal conductivity", "of": {"temperature_K": 300}, "method": {"name": "the phonons' Boltzmann equation with three-phonon, four-phonon and isotope scattering, and wave-like tunnelling between branches, on forces from r²SCAN+rVV10", "program": "The DFT code, phono3py 4.13 and FourPhonon 1.3, with our own scripts for the force constants", "known_error": "Our test against measurement left out runs that failed such a check."}, "notes": ["The crystal is taken as perfectly ordered, and any mixing of its elements on one kind of site, as in a solid solution, would usually lower the conductivity, and greatly if their masses differ widely.", "Wavevectors q are in the reciprocal axes of the conventional cell.", "The vibrations are calculated without spin–orbit coupling, which can shift them with such heavy atoms.", "The remaining notes are on the crystal's structure and ground state.", "Without spin–orbit coupling, the gap in r²SCAN+rVV10 of a compound of Pb, Bi or Po can be far wider than the real one, as it is in PbTe and Bi₂Te₃.", "With spin–orbit coupling a gap in r²SCAN+rVV10 is usually too narrow, so it needn't be nearer the real one than the gap without."], "caution": "Some of these results are doubtful; see the notes after them.", "structure": {"cell": {"a": 4.359, "c": 24.436}, "sites": [["Bi", "2d", "1/3", "2/3", 0.1523], ["Bi", "2d", "1/3", "2/3", 0.4159], ["Ge", "1a", 0, 0, 0], ["Te", "1b", 0, 0, 0.5], ["Te", "2c", 0, 0, 0.2231], ["Te", "2d", "1/3", "2/3", 0.6549], ["Te", "2d", "1/3", "2/3", 0.9329]], "relaxed_in": "r²SCAN+rVV10", "starting_structure": "a calculated one from the Materials Project"}, "values": {"conductivity_W_per_m_K": null}, "ground_state": {"method": "r²SCAN+rVV10", "program": "dft", "energy_above_hull_meV_per_atom": 11, "magnetic_order": "none"}, "notes_on_the_results": {"notes": ["The conductivity isn't settled, since much of the heat would pass by tunnelling between modes, which this method overestimates in a crystal of weakly bound layers, chains or molecules.", "The solution itself came to 0.76 W/(m K), as a mean over directions. That and the figures below may be far off, and count as no values. The force constants were fitted to the forces in 90 randomly displaced supercells, without the long-range forces of Born charges, which couldn't be calculated.", "By direction, the solution came to 0.98 W/(m K) in the plane of a and b, and 0.32 along c. The lowest isn't settled, since much of it is tunnelling between modes, which this method overestimates across weakly bound layers or chains.", "The heat capacity is 1.22 MJ/(m³ K). In displacements as large as classical thermal motion's, the cubic forces are 22% of the harmonic ones. The strongest bonds set that figure, which says little of a loosely held atom. Over all the modes, most of which carry little heat, the phonons' widths are on average 6.9% of their frequencies. Four-phonon collisions make 15% of the scattering of those that carry the heat.", "Half of the heat is carried by phonons below 27 cm⁻¹, and nine tenths below 110, in a spectrum that reaches 152. Half is carried by free paths of over 8.0 nm, in modes that hold 1.9% of the heat capacity. Half is carried by phonons that are faster than 1.2 km/s, and half by those that live longer than 6.5 ps. These medians follow whichever modes still carry the heat, so more scattering can raise them.", "By frequency, in steps of 20 cm⁻¹ from zero, the shares of the heat are 37, 25, 15, 4, 6, 6 and 7%. By branch, counted from the lowest at each wavevector, the first 6 carry 14, 15, 8, 7, 13 and 6%, and the other 30 together 36%.", "These are the 8 modes with the largest shares of the heat on this mesh of 675 wavevectors, each with its number of equivalent wavevectors, its frequency, speed and lifetime, and their joint share: branch 5 at q = (1/15, 0, 0), ×6, 18 cm⁻¹, 2.8 km/s, 19 ps, 5.0%; branch 2 at q = (1/15, 0, 0), ×6, 10 cm⁻¹, 1.8 km/s, 47 ps, 4.8%; branch 2 at q = (1/15, 0, 1/3), ×6, 9 cm⁻¹, 1.1 km/s, 100 ps, 3.6%; branch 5 at q = (0, 1/15, 1/3), ×6, 18 cm⁻¹, 2.2 km/s, 26 ps, 3.4%; branch 3 at q = (0, 0, 1/3), ×2, 10 cm⁻¹, 2.1 km/s, 69 ps, 2.6%; branch 1 at q = (0, 1/15, 1/3), ×6, 11 cm⁻¹, 1.8 km/s, 24 ps, 2.1%; branch 5 at q = (1/15, 0, 1/3), ×6, 21 cm⁻¹, 1.8 km/s, 18 ps, 1.7%; branch 1 at q = (1/15, 0, 0), ×6, 10 cm⁻¹, 1.7 km/s, 18 ps, 1.6%. The modes nearest Γ also stand for the longer waves that the mesh misses, so their shares, and those of the lowest frequencies, depend on the mesh. The four-phonon rates are sampled at random, so the lifetime and share of a mode that is scattered mostly that way can be far off.", "It would be 15% higher without four-phonon scattering, the same with one isotope of each element, and 1% lower by relaxation times, which treat every collision as resisting the flow. Tunnelling between modes gives 27% of it, or 0.20 W/(m K), which is left out of the shares of the heat above. Tunnelling isn't calculated again for any figure in grains, with one isotope or without four-phonon scattering. Our own correction for the longest sound waves, which phono3py's mesh samples poorly, gives 8% of the conductivity. In grains of 100 nm, whose walls scatter every phonon, it is 0.66 W/(m K), or 87% as much.", "At 300 K its phonons are strongly damped. Heat then also shifts their frequencies, which is left out, and can change the value by a third or more.", "In its harmonic spectrum, by frozen waves, a mode at Γ or on the zone's boundary is too soft, beside the calculation's noise, to be sure of its frequency or that it's real."]}, "run_times": {"this_property": ["Drawing of randomly displaced supercells: 1 s on 4 vCPUs (Intel Xeon).", "r²SCAN+rVV10 single point, 94 runs: from 28 s (36 atoms, 8 k-points) to 3.6 min (60 atoms, 6 k-points) on 16 vCPUs, summing to 1.7 h.", "r²SCAN DFPT permittivity and Born charges with their ground state (12 atoms, 144 k-points, 432-point k-mesh for the field's response in a reduced basis): 11 min on 16 vCPUs (Intel Xeon).", "r²SCAN DFPT permittivity and Born charges with their ground state (12 atoms, 441 k-points, 1,056-point k-mesh for the field's response in a reduced basis): 15 min on 32 vCPUs (AMD EPYC).", "phono3py and FourPhonon, phonon Boltzmann transport with three-phonon scattering and randomly sampled four-phonon processes, after a fit of force constants to given forces (12 atoms, 675 three-phonon q-points): 5.0 min on 16 vCPUs (AMD EPYC).", "Together these used 39 vCPU-hours."]}}